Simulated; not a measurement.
{"material": "GaSe-type Ga₂SSe (S–Ga–Ga–Se from the bottom) on H-MoTe₂, parallel", "series": ["One layer on H-MoTe₂, parallel, on a common lattice: the upper layer changes", "GaSe-type Ga₂SSe (S–Ga–Ga–Se from the bottom) on one layer, parallel, on a common lattice: the lower layer changes"], "method": "Plane-wave PAW DFT in VASP, with static nuclei and a dipole correction, for a free-standing stack. It's relaxed in r²SCAN+rVV10 at 480 eV and 12×12 k-points, and again in each of rev-vdW-DF2, optB86b-vdW and LDA, on that method's own lattice. The layers are strained to one lattice, at which their tensions cancel, so there is no moiré. HSE06-D3(BJ) gives single points on the r²SCAN+rVV10 structures, at 350 eV and 9×9 k-points. Levels are generalised Kohn–Sham ones, on the mesh and the lines of symmetry, or for HSE06 on its mesh and at the main method's edges and valleys. Spin–orbit coupling is left out unless it's named, and starts with spin were tried in r²SCAN+rVV10. Each layer's type of structure is assumed, and it may never have been made in that form. The whole upper layer is shifted along the cell's long diagonal, and at each shift only its mean place in the plane is held. Each stacking keeps its symmetry, which in the hollows is threefold. Barriers and stresses are read from a Fourier series through those energies and slopes. Real bilayers switch by moving their walls, so the barrier gives no coercive field. The FFT grids are set by hand, so that compared runs share them, and VASP warns wherever one is under its accurate size.", "definitions": "In the eclipsed stacking the facing anions lie over each other, and the hollow ones are a third and two thirds of the cell's long diagonal from it. A stacking's letters are its planes' sites from the bottom, with capitals for the anions and a space between layers. Two layers are parallel if the sites run the same way from the first plane of each to its second. The binding energy is against the layers alone on the same lattice, per area of one interface, and a spacing is between the facing planes of atoms. The potential's step is the electrostatic potential in the vacuum above less that below, and so is positive where the dipole points up. An electron's vacuum level is that much higher below than above. The polarisation is the dipole per area, which is ε₀ times the step. The moved electrons are those that cross the middle of a gap as the layers are put together.", "known_errors": ["Against measurements, r²SCAN+rVV10's mean absolute error, as a share of their mean, is 16% for the steps of BN's and four dichalcogenides' parallel stacks of 2 to 6 layers (chiefly Wang et al., arXiv:2108.07659, and Cao et al., arXiv:2407.20303; 14 values, mostly too low; 18% in changes between like cases, with 13 of 16 the right way; mark met); 2.8% for a BN bilayer's steps up to 1.7 GPa (arXiv:2609.30491; 5 values, mostly too high; 13% in changes between like cases, with 10 of 10 the right way; mark met); 6% for the splittings at K between the layers of WSe₂ (2 values; 36% in changes between like cases, with 1 of 1 the right way; mark met); 7% for bilayers' shear modes (10 values, mostly too low; 29% in changes between like cases, with 4 of 4 the right way; mark met); 6% for their breathing modes (7 values, mostly too low; 48% in changes between like cases, with 5 of 5 the right way; mark met); 51% for a shear wall's width in WS₂ (Weston et al., arXiv:1911.12664, who don't define it; 1 value, too high; mark missed); 0.3% for hexagonal layers' lattice constants, against their bulk crystals' (11 values, mostly too high; 2.2% in changes between like cases, with 53 of 53 the right way; mark met); 1.6% for the distances between layers' middles, against their bulk crystals' (13 values, mostly too high; 3.4% in changes between like cases, with 67 of 67 the right way; mark met). The marks are our own, and were set beforehand.", "Barriers and binding energies weren't checked against measurements. In an early sample of these bilayers, the bridge's energy differs from the RPA's by 6% (40 cases, and 30% at worst) in r²SCAN+rVV10, and by 77% (40 cases, mostly above, and 124% at worst) in HSE06-D3(BJ). Neither the RPA nor HSE06-D3(BJ) has its own spacings, on which that energy depends steeply.", "The LDA has no long-range dispersion. Its binding energies in an early sample of bilayers differ from r²SCAN+rVV10's by 34% (144 cases, mostly below, and 50% at worst).", "In an early sample, Quantum ESPRESSO differs from VASP by 7% (47 cases, mostly below, and at worst −9.9 against +1.9 mV) in the step, and 11% (56 cases, mostly below, and 18% at worst) in the bridge's energy. Each such percentage is the sum of the differences' sizes over the sum of the values'. A later case can differ by more than the sample's worst.", "A Janus layer's own step differs between the codes through Quantum ESPRESSO's potentials, which were made for PBE. In one MoSSe layer its step is 11% under VASP's with PseudoDojo's and 5% over with SG15's, while harder potentials move VASP's by under 2%.", "Band edges and gaps weren't checked against measurements. These methods' gaps, HSE06's included, are usually under a free layer's quasiparticle gap."], "layers_from_the_bottom": [{"layer": "H-MoTe₂", "structure": "trigonal prismatic (H)", "r²SCAN+rVV10": {"own_lattice_constant_A": 3.536, "strain_percent": 1.8, "size_of_its_own_step_V": 0.0}}, {"layer": "GaSe-type Ga₂SSe (S–Ga–Ga–Se from the bottom)", "structure": "of GaSe's type", "r²SCAN+rVV10": {"own_lattice_constant_A": 3.664, "strain_percent": -1.76, "size_of_its_own_step_V": 0.215}}], "symmetry": "The two hollow stackings aren't related by symmetry, so they can differ in energy, and their dipoles needn't be opposite.", "lattice_constant_A": {"r²SCAN+rVV10": 3.6, "rev-vdW-DF2": 3.603, "optB86b-vdW": 3.596, "LDA": 3.539}, "binding_energy_in_the_lower_hollow_meV_per_A2": {"r²SCAN+rVV10": 17.71, "LDA": 11.14}, "stackings": {"first hollow": {"sites": "AbA BccB", "spacing_A": {"r²SCAN+rVV10": 3.364, "rev-vdW-DF2": 3.252, "optB86b-vdW": 3.257, "LDA": 3.124}, "potential's_step_mV": {"r²SCAN+rVV10": 220.5, "rev-vdW-DF2": 214.8, "optB86b-vdW": 218.0, "LDA": 170.9, "HSE06-D3(BJ)": 222.2}, "upward_force_left_on_the_upper_layer_eV_per_A_per_cell": {"HSE06-D3(BJ)": -0.117}, "electrons_moved_up_1e12_per_cm2": {"r²SCAN+rVV10": [0.54]}, "shear_mode_of_rigid_layers_per_cm": {"r²SCAN+rVV10": 15.0, "rev-vdW-DF2": 16.1, "optB86b-vdW": 16.0, "LDA": 18.0}, "breathing_mode_of_rigid_layers_per_cm": {"r²SCAN+rVV10": 25.2, "rev-vdW-DF2": 26.0, "optB86b-vdW": 25.9, "LDA": 26.7}, "gap_eV": {"r²SCAN+rVV10": 1.043, "rev-vdW-DF2": 0.976, "rev-vdW-DF2 with spin–orbit coupling": 0.845, "optB86b-vdW": 0.988, "LDA": 1.077, "HSE06": 1.346}, "valence_and_conduction_edges_against_the_vacuum_above_eV": {"r²SCAN+rVV10": [-4.946, -3.902], "rev-vdW-DF2": [-4.986, -4.01], "rev-vdW-DF2 with spin–orbit coupling": [-4.857, -4.012], "optB86b-vdW": [-4.93, -3.943], "LDA": [-5.075, -3.998], "HSE06": [-5.072, -3.725]}, "their_places": {"r²SCAN+rVV10": ["K, with 100% and 0% on the layers from the bottom", "K, with 100% and 0% on the layers from the bottom"], "rev-vdW-DF2 with spin–orbit coupling": ["K, with 100% and 0% on the layers from the bottom", "K, with 100% and 0% on the layers from the bottom"], "HSE06": ["K, with 100% and 0% on the layers from the bottom", "K, with 100% and 0% on the layers from the bottom"]}}, "second hollow": {"sites": "AbA CaaC", "energy_over_the_first_hollow_meV_per_cell": {"r²SCAN+rVV10": 9.87, "optB86b-vdW": 12.54, "LDA": 17.01, "HSE06-D3(BJ)": 16.08}, "spacing_A": {"r²SCAN+rVV10": 3.432, "rev-vdW-DF2": 3.344, "optB86b-vdW": 3.346, "LDA": 3.236}, "potential's_step_mV": {"r²SCAN+rVV10": 276.1, "rev-vdW-DF2": 288.8, "optB86b-vdW": 289.4, "LDA": 259.8, "HSE06-D3(BJ)": 269.8}, "upward_force_left_on_the_upper_layer_eV_per_A_per_cell": {"HSE06-D3(BJ)": -0.114}, "electrons_moved_up_1e12_per_cm2": {"r²SCAN+rVV10": [-1.24]}, "shear_mode_of_rigid_layers_per_cm": {"r²SCAN+rVV10": 12.6, "rev-vdW-DF2": 12.9, "optB86b-vdW": 12.9, "LDA": 13.8}, "breathing_mode_of_rigid_layers_per_cm": {"r²SCAN+rVV10": 24.6, "rev-vdW-DF2": 24.8, "optB86b-vdW": 24.9, "LDA": 24.7}, "gap_eV": {"r²SCAN+rVV10": 1.03, "rev-vdW-DF2": 0.959, "rev-vdW-DF2 with spin–orbit coupling": 0.826, "optB86b-vdW": 0.97, "LDA": 1.047, "HSE06": 1.333}, "valence_and_conduction_edges_against_the_vacuum_above_eV": {"r²SCAN+rVV10": [-4.883, -3.852], "rev-vdW-DF2": [-4.9, -3.941], "rev-vdW-DF2 with spin–orbit coupling": [-4.768, -3.942], "optB86b-vdW": [-4.848, -3.878], "LDA": [-4.969, -3.922], "HSE06": [-5.017, -3.683]}, "their_places": {"r²SCAN+rVV10": ["K, with 100% and 0% on the layers from the bottom", "K, with 100% and 0% on the layers from the bottom"], "rev-vdW-DF2 with spin–orbit coupling": ["K, with 100% and 0% on the layers from the bottom", "K, with 100% and 0% on the layers from the bottom"], "HSE06": ["K, with 100% and 0% on the layers from the bottom", "K, with 100% and 0% on the layers from the bottom"]}}, "bridge": {"sites": "midway between the hollows", "energy_over_the_first_hollow_meV_per_cell": {"r²SCAN+rVV10": 19.55, "LDA": 26.14, "HSE06-D3(BJ)": 33.55}, "spacing_A": {"r²SCAN+rVV10": 3.513, "LDA": 3.329}, "potential's_step_mV": {"r²SCAN+rVV10": 249.7, "LDA": 218.4, "HSE06-D3(BJ)": 248.3}, "upward_force_left_on_the_upper_layer_eV_per_A_per_cell": {"HSE06-D3(BJ)": -0.109}}, "eclipsed": {"sites": "AbA AbbA", "energy_over_the_first_hollow_meV_per_cell": {"r²SCAN+rVV10": 74.44, "optB86b-vdW": 78.22, "LDA": 73.71, "HSE06-D3(BJ)": 129.39}, "spacing_A": {"r²SCAN+rVV10": 4.04, "rev-vdW-DF2": 3.941, "optB86b-vdW": 3.937, "LDA": 3.942}, "potential's_step_mV": {"r²SCAN+rVV10": 239.7, "rev-vdW-DF2": 254.0, "optB86b-vdW": 258.1, "LDA": 210.9, "HSE06-D3(BJ)": 243.0}, "upward_force_left_on_the_upper_layer_eV_per_A_per_cell": {"HSE06-D3(BJ)": -0.09}}}, "sliding_between_the_hollows": {"change_in_the_step_from_the_first_to_the_second_mV": {"r²SCAN+rVV10": 55.6, "rev-vdW-DF2": 74.0, "optB86b-vdW": 71.4, "LDA": 88.9, "HSE06-D3(BJ)": 47.7}, "half_the_change_in_polarisation_pC_per_m": {"r²SCAN+rVV10": 0.246, "rev-vdW-DF2": 0.328, "optB86b-vdW": 0.316, "LDA": 0.394, "HSE06-D3(BJ)": 0.211}, "methods_agree_on_that_change's_sign": "yes", "methods_agree_on_the_lower_hollow": "yes", "barrier_from_the_lower_hollow_meV_per_cell": {"r²SCAN+rVV10": 19.89, "LDA": 26.89}, "barrier_from_the_lower_hollow_meV_per_A2": {"r²SCAN+rVV10": 1.772, "LDA": 2.479}, "barrier_from_the_higher_hollow_meV_per_cell": {"r²SCAN+rVV10": 10.02, "LDA": 9.89}, "largest_shear_stress_out_of_the_lower_hollow_MPa": {"r²SCAN+rVV10": 394.0, "optB86b-vdW": 445.0, "LDA": 556.0}}, "r²SCAN+rVV10_along_the_long_diagonal": {"shift_from_the_eclipsed_stacking_A": [0.0, 1.039, 2.078, 2.598, 3.118, 3.637, 4.157, 5.196], "energy_meV_per_cell": [74.44, 47.65, 0.0, 10.1, 19.55, 16.32, 9.87, 49.11], "spacing_A": [4.04, 3.758, 3.364, 3.44, 3.513, 3.484, 3.432, 3.776], "potential's_step_mV": [239.7, 241.2, 220.5, 231.9, 249.7, 266.6, 276.1, 249.6]}, "r²SCAN+rVV10_structure_in_the_first_hollow": {"cell_A": [[3.1175, -1.7999, 0.0], [3.1175, 1.7999, 0.0], [0.0, 0.0, 26.0]], "fractional_positions": {"Te": "0.0000 0.0000 0.2756; 0.0000 0.0000 0.4121", "Mo": "0.3333 0.3333 0.3438", "S": "0.3333 0.3333 0.5415", "Ga": "0.6667 0.6667 0.5825; 0.6667 0.6667 0.6761", "Se": "0.3333 0.3333 0.7235"}}, "run_times": ["r²SCAN+rVV10 relaxation in VASP, 10 runs (3 to 4 atoms): 48 to 804 s each on 8 vCPUs (AMD EPYC, Intel Xeon).", "r²SCAN+rVV10 relaxation in VASP, 10 runs (4 to 7 atoms): 542 to 1,635 s each on 16 vCPUs (AMD EPYC, Intel Xeon).", "r²SCAN+rVV10 single point and bands in VASP, 2 runs (7 atoms): 258 to 336 s each on 32 vCPUs (AMD EPYC, Intel Xeon).", "r²SCAN+rVV10 single points in VASP, 2 runs (7 atoms): 1,025 to 1,152 s each on 16 vCPUs (AMD EPYC).", "rev-vdW-DF2 relaxation in VASP, 13 runs (3 to 7 atoms): 59 to 743 s each on 8 vCPUs (AMD EPYC, Intel Xeon).", "rev-vdW-DF2 relaxation in VASP, 5 runs (7 atoms): 346 to 494 s each on 16 vCPUs (AMD EPYC, Intel Xeon).", "rev-vdW-DF2 single point and bands in VASP, 2 runs (7 atoms): 149 to 360 s each on 16 vCPUs (AMD EPYC, Intel Xeon).", "rev-vdW-DF2 single point and bands with spin–orbit coupling in VASP, 2 runs (7 atoms): 732 to 744 s each on 32 vCPUs (AMD EPYC).", "rev-vdW-DF2 single points in VASP, 2 runs (7 atoms): 394 to 612 s each on 8 vCPUs (AMD EPYC).", "optB86b-vdW relaxation in VASP, 13 runs (3 to 7 atoms): 50 to 480 s each on 8 vCPUs (AMD EPYC, Intel Xeon).", "optB86b-vdW relaxation in VASP, 5 runs (7 atoms): 289 to 585 s each on 16 vCPUs (AMD EPYC, Intel Xeon).", "optB86b-vdW single point and bands in VASP, 2 runs (7 atoms): 132 to 362 s each on 16 vCPUs (AMD EPYC).", "optB86b-vdW single points in VASP, 2 runs (7 atoms): 386 to 797 s each on 8 vCPUs (AMD EPYC).", "LDA relaxation in VASP, 13 runs (3 to 7 atoms): 26 to 382 s each on 8 vCPUs (AMD EPYC, Intel Xeon).", "LDA relaxation in VASP, 5 runs (7 atoms): 218 to 384 s each on 16 vCPUs (AMD EPYC, Intel Xeon).", "LDA single point and bands in VASP, 2 runs (7 atoms): 103 to 123 s each on 16 vCPUs (AMD EPYC, Intel Xeon).", "LDA single points in VASP, 2 runs (7 atoms): 503 to 626 s each on 8 vCPUs (AMD EPYC).", "HSE06-D3(BJ) single point in VASP, 4 runs (7 atoms): 2,711 to 4,662 s each on 32 vCPUs (AMD EPYC, Intel Xeon).", "r²SCAN+rVV10 single points with spin in VASP, 2 runs (7 atoms): 627 to 717 s each on 16 vCPUs (AMD EPYC).", "r²SCAN+rVV10 single points of the layers, together and alone, in VASP, 2 runs (7 atoms): 261 to 502 s each on 16 vCPUs (AMD EPYC).", "r²SCAN+rVV10 relaxation in VASP (7 atoms): 956 s on 32 vCPUs (AMD EPYC)."]}